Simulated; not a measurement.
{"formula": "Ca5Al5Bi", "space_group": "P-6m2", "property": "plasma frequency and Fermi velocity", "method": {"name": "r²SCAN", "program": "The DFT code and BoltzTraP2 26.3.1", "known_error": "In our tests on 28 metals, its plasma frequencies missed the measured ones by 13% in the median and were mostly too high, most of all in the magnets Fe and FeSn, at 1.7 and 2.6 times the measured."}, "notes": ["BoltzTraP2 interpolated the bands from 392 irreducible k-points. The sums over the Fermi surface are at 300 K, without spin–orbit coupling. The plasma frequency is Drude's, unscreened. All electrons are taken to have one mean free path λ, which isn't calculated. Correlations that make electrons heavier are left out."], "caution": "Some of these results are doubtful; see the notes after them.", "values": {"plasma_frequency_eV": 1.17, "rms_fermi_velocity_1e5_m_per_s": 3.31, "resistivity_times_mean_free_path_1e-16_ohm_m2": 127, "lowest_plasma_frequency_eV": 0.8, "highest_plasma_frequency_eV": 1.32, "resistivity_times_mean_free_path_along_best_axis_1e-16_ohm_m2": 101, "resistivity_times_mean_free_path_along_worst_axis_1e-16_ohm_m2": 257}, "structure": {"cell": {"a": 5.588, "c": 10.434}, "sites": [["Ca", "1a", 0, 0, 0], ["Ca", "2h", "1/3", "2/3", 0.3295], ["Ca", "2i", "2/3", "1/3", 0.2072], ["Al", "2g", 0, 0, 0.296], ["Al", "3k", 0.8286, 0.1714, 0.5], ["Bi", "1c", "1/3", "2/3", 0]], "relaxed_in": "r²SCAN", "starting_structure": "a calculated one, made by putting other elements into a structure from the Materials Project or the Crystallography Open Database and relaxing it with the learned potential PET-OMat"}, "ground_state": {"method": "r²SCAN", "program": "dft", "energy_above_hull_meV_per_atom": 29, "magnetic_order": "none"}, "notes_on_the_results": {"notes": ["The plasma frequency is 1.32 eV in the ab plane and 0.80 along c, with a root mean square of 1.17. On their own k-mesh, these sums have 0.12 states per eV and atom at the Fermi level.", "The resistivity times λ is 101 × 10⁻¹⁶ Ω m² in the ab plane and 257 along c, with a harmonic mean of 127.", "In this method it has few carriers, whose number rests on a slight overlap of the bands, so these figures are only rough."]}, "run_times": {"this_property": ["r²SCAN single point with band energies (11 atoms, 196 k-points, bands at 36 k-points): 25 s on 4 vCPUs (AMD EPYC).", "r²SCAN single point with band energies, 6 runs (11 atoms, 196 k-points): from 11 s (bands at 76 k-points) to 25 s (bands at 320 k-points) on 16 vCPUs (AMD EPYC), summing to 1.9 min.", "BoltzTraP2, band interpolation and Boltzmann transport, 4 runs (11 atoms, 5 bands): from 3 s (36 irreducible k-points) to 3 s (392 irreducible k-points) on 4 vCPUs (AMD EPYC), summing to 12 s.", "Together these used 33 vCPU-minutes."]}}